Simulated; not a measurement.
{"formula": "MgZnS2", "space_group": "Pmc2_1", "property": "piezoelectric response", "method": {"name": "r²SCAN, from the Berry phases and stresses of strained cells, the Born charges and the vibrations at Γ, at 0 K", "program": "dft", "known_error": "In our tests of r²SCAN on three crystals like wurtzite, d₃₃ was 2 to 20% from the measured one, and a soft crystal's coefficients, or those whose electrons' and atoms' parts largely cancel, can be much further off."}, "notes": ["The coefficients are the independent ones of one domain, in Voigt's notation, with x along a and y in the plane of a and b. e is for a held strain, and d for a free crystal.", "The remaining notes are on the crystal's structure and ground state.", "The gap in r²SCAN is typically 20 to 30% too narrow, by our tests."], "structure": {"cell": {"a": 3.906, "b": 6.795, "c": 6.368}, "sites": [["Mg", "2a", 0, 0.1708, 0], ["Zn", "2b", 0.5, 0.336, 0.5], ["S", "2a", 0, 0.1737, 0.3853], ["S", "2b", 0.5, 0.3434, 0.8679]], "relaxed_in": "r²SCAN", "starting_structure": "a calculated one from the Alexandria database"}, "values": {"largest_longitudinal_e_C_per_m2": 0.39, "largest_longitudinal_d_pC_per_N": 5.6, "largest_shear_d_pC_per_N": 8.5, "size_of_hydrostatic_d_pC_per_N": 0.2, "largest_longitudinal_g_mV_m_per_N": 79.0, "largest_thickness_coupling_k2_percent": 1.9, "largest_shear_thickness_coupling_k2_percent": 3.3, "largest_clamped_film_e31f_C_per_m2": 0.37, "largest_harvesting_figure_GPa": 2.0, "e_C_per_m2": {"e15": -0.19, "e24": -0.17, "e31": -0.19, "e32": -0.22, "e33": 0.39}, "d_pC_per_N": {"d15": -8.5, "d24": -6.8, "d31": -2.5, "d32": -3.3, "d33": 5.6}, "elastic_constants_GPa": {"C11": 106, "C12": 52.6, "C13": 43.4, "C22": 106, "C23": 46.9, "C33": 116, "C44": 24.2, "C55": 21.8, "C66": 23.3}}, "ground_state": {"method": "r²SCAN", "program": "dft", "energy_above_hull_meV_per_atom": 26, "magnetic_order": "none"}, "notes_on_the_results": {"notes": ["The longitudinal e is largest in size along c, at +0.39 C/m². Of that, −0.55 comes from the electrons with the atoms held, and +0.94 from the atoms' shifts.", "A plate's most nearly longitudinal thickness vibration has a coupling k² of up to 1.9%, with the plate's normal along c. Along it, the static permittivity with the cell held is 7.6, and the stiffness against stretching is 116 GPa. A shear thickness vibration's k² is up to 3.3%, with the normal along (x, y, z) = (0.00, 0.53, 0.85). Its motion is along (x, y, z) = (0.00, 0.88, −0.47), with an e of 0.26 C/m² in size and a stiffness at zero field of 30.2 GPa. The static permittivity along that normal is 7.5.", "In a film that its substrate holds in the plane, the transverse coefficient e₃₁,f, which is the charge on its faces for a stretch in the plane, is up to 0.37 C/m² in size, with the film's normal along c. With that normal, e₃₁,f is −0.37 C/m² for a stretch along (x, y, z) = (0.00, 1.00, 0.00), against −0.34 for one across that. Of the −0.37, +0.50 comes from the electrons with the atoms held, and −0.87 from the atoms' shifts, to which the vibration at 298 cm⁻¹ (79% S and 15% Mg, by kinetic energy) gives −0.49. The harvesting figure e₃₁,f²/ε is up to 2.0 GPa, with the normal along c, where the film's relative permittivity is 7.8.", "In size, the largest longitudinal d is 5.6 pC/N, along c. The largest voltage coefficient g of a plate with electrodes on its faces, which is d over the free crystal's permittivity, both along its normal, is 79.0 mV m/N, along c. The largest shear coefficient of any cut is 8.5 pC/N in size, with the field along a, and the shear in a plane that contains the field. The hydrostatic coefficient, which is the polarisation that an equal pressure on all sides gives, is 0.2 pC/N in size. For a field along the polar axis, in whichever sense gives the larger result, the least of the three principal strain coefficients is −3.3 pC/N."]}, "run_times": {"this_property": ["r²SCAN DFPT Γ-point phonons, permittivity and Born charges with their ground state (8 atoms, 54 k-points, further k-points of its own for the field's response): 44 s on 16 vCPUs (Intel Xeon).", "r²SCAN single point with Berry-phase polarisation, 7 runs (8 atoms, 112 k-points): 18 to 22 s each on 4 vCPUs (AMD EPYC), summing to 2.3 min.", "Together these used 21 vCPU-minutes."]}}